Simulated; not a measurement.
{"formula": "TlAgInCl6", "space_group": "C2", "property": "magnetic ground state among collinear orders", "method": {"name": "r²SCAN+rVV10", "program": "dft", "known_error": "On insulators without a U in our tests, it told rightly whether a magnet has a net moment or is an antiferromagnet in 124 of 135, missed measured ordered moments by 0.4 μB on average, and gave an order to 9 of 22 that really have none. Its competing phases and elements may have used any of our builds. Put on one zero, their energies agreed within 0.13 meV per atom in nine of ten, but about one magnetic run in fifty ended in another state."}, "notes": ["The moments are spins alone, and a site's is that within a sphere whose radius is about 0.4 of its atom's shortest bond.", "A label such as Cl1 counts that element's sites, in the structure's order.", "The values with spin–orbit coupling rest on a further run, with no atom moved and the spins started along c. All the others leave it out.", "Without a U, the gap in r²SCAN+rVV10 of a compound with moments on an open d shell can be several times too narrow."], "caution": "Some of these results are doubtful; see the notes after them.", "structure": {"cell": {"a": 6.931, "b": 11.058, "c": 6.703, "beta": 94.32}, "sites": [["Tl", "2a", 0, 0, 0], ["Ag", "2b", 0, 0.6783, 0.5], ["In", "2b", 0, 0.3343, 0.5], ["Cl", "4c", 0.1274, 0.5131, 0.72], ["Cl", "4c", 0.1722, 0.1978, 0.7428], ["Cl", "4c", 0.196, 0.8332, 0.6957]], "relaxed_in": "r²SCAN+rVV10", "starting_structure": "a calculated one from the Alexandria database"}, "values": {"magnetic_order": "antiferromagnetic", "kind_of_order_is_decided_in_this_method": true, "net_moment_μB_per_formula_unit": 0.0, "site_moments_μB": {"Ag": [0.36, -0.36], "Cl1": [0.12, -0.12], "Cl3": [0.1, -0.1]}, "with_spin_orbit": {"sizes_of_spin_moments_μB": {"Ag": 0.36}}, "without_it_on_the_same_k_points": {"sizes_of_spin_moments_μB": {"Ag": 0.36}}, "list_of_orders": [{"order": "the ground state's order (spins opposed in none of the Ag–Ag pairs at 6.53 Å and all at 6.71 Å)", "energy_meV_per_magnetic_atom": -5.7}, {"order": "spins opposed in half of the Ag–Ag pairs at 6.53 Å and none at 6.71 Å", "energy_meV_per_magnetic_atom": -4.8}, {"order": "spins opposed in all of the Ag–Ag pairs at 6.53 Å and all at 6.71 Å", "energy_meV_per_magnetic_atom": -3.4}, {"order": "parallel spins", "energy_meV_per_magnetic_atom": 0}]}, "ground_state": {"method": "r²SCAN+rVV10", "program": "dft", "energy_above_hull_meV_per_atom": 59}, "notes_on_the_results": {"notes": ["By their coarse meshes of k-points, the list's energies can be several meV off.", "Spins are parallel out to 6.53 Å, and opposed in all of the Ag–Ag pairs at 6.70 Å and in none at 6.93 Å. The spins form alternating (001) layers, 6.7 Å apart. With its spins parallel, the net moment is 1.00 μB per formula unit, which counts the spin outside the spheres too.", "This is the lowest state found from seven collinear starts. The list's distances and energies, per Ag, are from rougher runs with fewer k-points, on the structure relaxed from parallel spins. With the two compared states relaxed and with the full k-points, this state lies 5.9 meV per Ag below parallel spins. The list leaves out further states, from +2.2 up."]}}